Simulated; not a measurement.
{"formula": "Ni2IrZn8", "space_group": "Cmmm", "property": "Bader charges", "method": {"name": "r²SCAN, with Bader's analysis of the density", "program": "our DFT code", "known_error": "In our tests on over 100 crystals, our DFT code's and VASP's mean charges of an element differed by 0.01 e in the median, and by about 0.3 e at most, in perchlorates, where our DFT code's match a calculation with all the electrons."}, "notes": ["A Bader charge is not an oxidation state: in a salt it's usually smaller, and in an alloy it also counts how the atoms share the space.", "Our own script averages the atoms' charges, and gives any maximum of the density on a bond between two like atoms of a non-metal or metalloid to those atoms.", "Electrons between the atoms, as in an electride, count as an atom's unless the density has a maximum there.", "The values leave out spin–orbit coupling."], "values": {"mean_charges_e": {"Ni": -0.42, "Ir": -1.22, "Zn": 0.26}, "mean_basin_volumes_Å3": {"Ni": 13.2, "Ir": 20.5, "Zn": 12.9}}, "structure": {"cell": {"a": 7.619, "b": 9.808, "c": 4.021}, "sites": [["Ni", "4i", 0, 0.1212, 0], ["Ir", "2c", 0.5, 0, 0.5], ["Zn", "4h", 0.1633, 0, 0.5], ["Zn", "4j", 0, 0.2447, 0.5], ["Zn", "8p", 0.1706, 0.3656, 0]], "relaxed_in": "r²SCAN", "starting_structure": "a calculated one from the Alexandria database"}, "ground_state": {"method": "r²SCAN", "program": "our DFT code", "energy_above_hull_meV_per_atom": 70, "magnetic_order": "none"}, "run_times": {"this_property": ["Our DFT code, r²SCAN single point with Bader charges (11 atoms, 588 k-points): 84 s on 4 vCPUs (Intel Xeon)."]}}